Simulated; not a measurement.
{"fragment": "cyclo[CCHCHCHCH]", "formula": "C5H4", "face": "Ir(100)", "about": "Part of a network of reactions for the thermal atomic layer deposition of Ir on itself. The slab was cut from the crystal at rev-vdW-DF2's lattice (a = 3.859 Å), and is 7.7 Å thick, with its lowest 60% of atoms held. In rev-vdW-DF2 its surface energy is 22% above that of the lowest face that was tried, (111). In rev-vdW-DF2's tests of this slab with Cl, CO and an adatom, a finer k-mesh than the energies' moved an energy of adsorption by up to 0.009 eV (0.5%), a wider cell (where the site was the same) by 0.02 eV (0.9%), and more held layers by 0.06 eV (3.3%), where the percentages are of those energies' mean size. This face is as it was cut. A real clean Ir(100) takes on a denser, nearly hexagonal top layer, which many adsorbates undo, and which wasn't calculated.", "method": "Plane-wave PAW DFT. rev-vdW-DF2 made the structures and vibrations, from starts that learned potentials proposed, and r²SCAN+rVV10, optB88-vdW and RPBE are single points on those structures. optB88-vdW is close kin to rev-vdW-DF2, so their agreement shows little, and RPBE has no dispersion, so it binds large fragments too weakly. A star marks what is adsorbed. Each fragment is alone in its cell on a clean face, where a film that grows is crowded and rough. Energies are electronic, with no zero-point energy unless they say so. The slab is Ir80, with its lowest 48 atoms held, in a cell of 1.19 nm² by 25 Å, with a dipole correction. Its k-mesh is 2×2 shifted for structures and 3×3 shifted for energies, which are extrapolated from a Gaussian smearing of 0.2 eV. Each energy had a search for lower electronic states. rev-vdW-DF2's also tested for a magnet, and the other methods have spin only where it found one. Free molecules and solids were relaxed in rev-vdW-DF2 too, in cells and meshes of their own, and each method has one cutoff for them and the slab. Atoms count as bonded within 1.22 times the sum of their covalent radii plus 0.1 Å, and hollows of different stacking aren't told apart. Wavenumbers are with the slab held still, so by the reduced mass the stretch of a bond to one of its atoms is too low, by up to about half where that atom is much the lighter.", "search": "The learned potential PET-MAD relaxed 112 starts, which were made by docking it at random sites. It then tried 96 changes to the lowest. Another learned potential relaxed 144 more starts. DFT relaxed 4 of the proposed structures.", "known_errors": ["Against 9 binding energies of H, O and small molecules on Ru, Rh and Ir, derived from measurements, the mean absolute error was 0.33 eV (29% of the mean size) in rev-vdW-DF2, 0.49 (43%) in r²SCAN+rVV10, 0.33 (29%) in optB88-vdW and 0.29 (25%) in RPBE. In rev-vdW-DF2, all of them were too strong. RPBE's error is mostly that of NH₃ and two alkanes, which it binds too weakly or not at all. In rev-vdW-DF2, 7 differences between them of over 0.2 eV (0.61 on average) were 25% off, and 100% had the right sign. So rev-vdW-DF2 missed our pass mark (0.2 eV and 25%, with differences under 50% off and 85% right in sign). Trends between faces are barely tested. No measured case had a halogen, a precursor or a large ligand, or was on Mo or a compound.", "A random 75 early fragments were searched again, about three times as hard and from another seed. In rev-vdW-DF2 that found a state over 0.1 eV lower (3% of a mean formation energy) in 6 of them, by at most 0.8 eV. The larger ones among them had had about 50 to 65 starts on PET-MAD, where later ones have 112."], "first_starts_that_became_something_else_on_PET-MAD": {"cyclo[CCCHCHCH]* + H*": 7, "cyclo[CCHCCHCH]* + H*": 4, "CHCHCHC* + C* + H*": 1, "CHCHCHCHC*": 1}, "formation_energy_eV": {"reaction": "5 CH4(g) → cyclo[CCHCHCHCH]* + 8 H2(g)", "rev-vdW-DF2": 4.09, "r²SCAN+rVV10": 4.56, "optB88-vdW": 4.21, "RPBE": 5.93, "range": "1.84 eV, 39% of their mean size (0.47 eV without RPBE)", "signs": "agree"}, "in_rev-vdW-DF2": {"bonded": "C to 1 Ir (×5)", "bonds_to_the_slab_Å": {"C1–Ir(s)": [1.96], "C2–Ir(s)": [2.13], "C4–Ir(s)": [2.28], "C6–Ir(s)": [2.28], "C8–Ir(s)": [2.13]}, "own_bonds_Å": {"C1–C2": 1.48, "C2–H3": 1.1, "C2–C4": 1.48, "C4–H5": 1.09, "C4–C6": 1.43, "C6–H7": 1.09, "C1–C8": 1.48, "C6–C8": 1.48, "C8–H9": 1.1}, "bader_charge_e": -0.22, "bader_charges_e": {"C1": -0.15, "C2": -0.11, "H3": 0.09, "C4": -0.08, "H5": 0.08, "C6": -0.08, "H7": 0.08, "C8": -0.11, "H9": 0.09}, "work_function_eV": {"clean": 5.81, "with_it": 5.0}, "d_band_centre_of_the_bonded_atoms_when_clean_eV": -2.02, "largest_move_of_a_slab_atom_Å": 0.19, "wavenumbers_cm-1": "102 173 175 311 367 446 597 623 744 759 762 797 823 889 934 936 982 1029 1058 1195 1201 1282 1339 3027 3027 3103 3114", "poses_and_their_eV_above_it_on_the_structures_mesh": [["C to 1 Ir (×5)", 0.0], ["C to 2 Ir; C to 1 Ir (×4)", 0.08], ["C to 2 Ir (×2); C to 1 Ir (×3)", 0.14]], "structure_Å": "C1 0.00 0.00 1.73; C2 -1.43 -0.28 2.02; H3 -1.71 -1.15 2.63; C4 -2.06 1.04 2.23; H5 -3.04 1.17 2.67; C6 -1.05 2.06 2.23; H7 -1.17 3.04 2.67; C8 0.28 1.43 2.02; H9 1.15 1.71 2.63; Ir(s) 0.82 -0.82 0.15; Ir(s) -1.97 -0.79 0.02; Ir(s) -2.01 2.01 0.16; Ir(s) 0.79 1.97 0.02"}, "run_times": ["a search for a fragment's poses with the learned potential PET-MAD (89 atoms): 932 s on 16 vCPUs (Intel Xeon).", "relaxations with a learned potential, and not DFT (89 atoms): 22 s on one shared H100.", "rev-vdW-DF2 relaxation of a slab, 5 runs (80 to 89 atoms): 58 to 455 s each on 16 vCPUs (AMD EPYC, Intel Xeon).", "rev-vdW-DF2 single point on a slab, with a search for lower electronic states, 4 runs (80 to 89 atoms): 29 to 641 s each on 16 vCPUs (AMD EPYC).", "r²SCAN+rVV10 single point on a slab, with a search for lower electronic states, 2 runs (80 to 89 atoms): 193 to 282 s each on 16 vCPUs (AMD EPYC).", "optB88-vdW single point on a slab, with a search for lower electronic states, 2 runs (80 to 89 atoms): 49 to 63 s each on 16 vCPUs (AMD EPYC).", "RPBE single point on a slab, with a search for lower electronic states, 2 runs (80 to 89 atoms): 56 to 61 s each on 16 vCPUs (AMD EPYC).", "rev-vdW-DF2 force constants of an adsorbate by finite differences in the DFT code, 2 runs (89 atoms): 451 to 971 s each on 16 vCPUs (AMD EPYC, Intel Xeon)."]}